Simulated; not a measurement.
{"formula": "Y2Co3Si", "space_group": "P6_3/mmc", "property": "relaxed structure and formation energy", "method": {"name": "r²SCAN", "program": "dft", "known_error": "On magnetic metals in our tests, it missed measured formation enthalpies by 0.08 eV per atom and volumes by 2% on average. Its competing phases and elements may have used any of our builds. Put on one zero, their energies agreed within 0.13 meV per atom in nine of ten, but about one magnetic run in fifty ended in another state."}, "notes": ["A learned potential took the relaxation's first steps, and DFT finished it. No distortion of lower symmetry was looked for, except any that an order of spins or orbitals brings, so the crystal may be unstable against one.", "The hull is built from a list of measured and predicted phases of these elements, in the same method. Most of those were relaxed by a learned potential and then loosely by DFT, which in a few left the potential's cell as it was.", "In our tests the cohesive energies of 22 transition metals missed by 0.4 eV per atom on average, and a compound carries its elements' errors in proportion.", "The states at the Fermi level are averaged over about 0.1 eV.", "The formation energy is relative to hcp Y (ferromagnetic in r²SCAN, unlike the real metal; the moments lower that metal by about 40 meV per Y atom), ferromagnetic fcc Co (lower in r²SCAN than its usual form) and diamond Si.", "r²SCAN puts the magnetic metals Cr, Fe and Co too low in energy beside many of their compounds, so one that has been made can seem unstable, most of all where that element is among its competing phases. In our tests, the formation energies of CoSb, Co₂P, Zr₂Co, HfCo₂, FeGe, FeSi and Cr₃Si lay about 0.1 to 0.2 eV per atom above measured ones, but those of Pt's alloys with Cr or Fe (CrPt₃, FePt, FePt₃ and Fe₃Pt) lay about as far below.", "r²SCAN can give a metal moments that are too large, or that the real one lacks, and can choose the wrong order."], "caution": "Some of these results are doubtful; see the notes after them.", "structure": {"cell": {"a": 5.124, "c": 8.433}, "sites": [["Y", "4f", "1/3", "2/3", 0.0675], ["Co", "6h", 0.8283, 0.6566, 0.25], ["Si", "2a", 0, 0, 0]], "relaxed_in": "r²SCAN", "before_relaxation": {"source": "a calculated one from the Alexandria database", "space_group": "P6_3/mmc", "cell": {"a": 5.249, "c": 7.748}, "sites": [["Y", "4f", "1/3", "2/3", 0.0607], ["Co", "6h", 0.8331, 0.6662, 0.25], ["Si", "2a", 0, 0, 0]]}}, "values": {"formation_energy_eV_per_atom": -0.334, "energy_above_hull_meV_per_atom": 88, "cohesive_energy_eV_per_atom": 4.85, "band_gap_eV": 0.0, "states_at_fermi_level_per_eV_per_atom": 0.51, "unenhanced_sommerfeld_coefficient_mJ_per_K2_per_mol_of_atoms": 1.21, "density_g_per_cm3": 6.63, "volume_Å3_per_atom": 15.98, "magnetic_order": "ferromagnetic", "kind_of_order_is_decided_in_this_method": false, "net_moment_μB_per_formula_unit": 3.52, "dimensions_of_bonding": 3, "is_polar": false, "nearest_neighbours_Å": {"Co–Co": 2.48, "Co–Si": 2.6, "Y–Co": 2.99}, "neighbours": {"Y": "9 Co (6 at 2.99 and 3 at 3.04 Å), 3 Si at 3.01 Å and 4 Y (1 at 3.08 and 3 at 3.17 Å)", "Co": "4 Co (2 at 2.48 and 2 at 2.64 Å), 2 Si at 2.60 Å and 6 Y (4 at 2.99 and 2 at 3.04 Å) [icosahedron]", "Si": "6 Co at 2.60 Å and 6 Y at 3.01 Å [icosahedron]"}, "lowest_mixture_of_other_formulas": [{"formula": "Y3Co8", "space_group": "Im-3m", "share_of_atoms": 0.513, "formation_energy_eV_per_atom": -0.14, "structure_is_by_analogy": true}, {"formula": "YCoSi", "space_group": "P4/nmm", "share_of_atoms": 0.38, "formation_energy_eV_per_atom": -0.702, "structure_is_by_analogy": true}, {"formula": "Y5Si3", "space_group": "P6_3/mcm", "share_of_atoms": 0.107, "formation_energy_eV_per_atom": -0.784, "structure_is_from": "the Materials Project"}], "energy_above_that_mixture_meV_per_atom": 88}, "notes_on_the_results": {"notes": ["Another structure of this formula, one from the Materials Project in space group R-3m, lies 31 meV per atom above the crystal.", "The relaxed crystal is itself among the listed phases, one built by analogy with a form of Sc₂Co₃Si.", "The magnetic order is undecided, since the lowest states are too close to rank with confidence."]}, "run_times": {"relaxation_and_ground_state": ["The learned potential PET-OMat, first guess at the structure, which DFT may not use (12 atoms): 8 s on 4 vCPUs (Intel Xeon).", "r²SCAN single point, 2 runs (12 atoms, spin-polarised): 33 s (75 k-points) and 41 s (320 k-points, light settings) on 4 vCPUs (Intel Xeon).", "r²SCAN relaxation, 5 runs (12 atoms, spin-polarised): from 7 s (320 k-points, 3 steps) to 65 s (320 k-points, 12 steps) on 16 vCPUs, summing to 2.8 min.", "r²SCAN single point, 5 runs (12 atoms, light settings): from 19 s (320 k-points) to 46 s (320 k-points, spin-polarised) on 4 vCPUs (Intel Xeon), summing to 2.7 min.", "r²SCAN single point, 17 runs (spin-polarised): from 7 s (24 atoms, 192 k-points, light settings) to 51 s (24 atoms, 160 k-points, light settings) on 16 vCPUs, summing to 6.8 min.", "r²SCAN single point with band energies (12 atoms, 600 k-points, bands at 125 k-points, spin-polarised): 14 s on 16 vCPUs (AMD EPYC).", "Together these used 2.9 vCPU-hours."]}}